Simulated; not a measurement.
{"formula": "Fe3O4", "space_group": "P2/m", "property": "magnetic ordering temperature, exchange couplings and magnons", "method": {"name": "r²SCAN linear response, with a classical Monte Carlo", "program": "The DFT code and UppASD 6.0.2", "known_error": "On insulators it came within a fifth of the measured ordering temperature for 10 of 16 in our first test, but within a quarter for only 3 of 11 in a second, where it gave 0.5 to 5 times the measured one."}, "notes": ["The spins are turned slightly, with all the electrons free to relax, and the energy is mapped on E = −Σ J e·e over pairs of unit vectors, so a positive J favours parallel spins.", "The response is on a k-mesh of 336 points, with 292 empty bands and a smearing of 0.1 eV.", "The response leaves out the U with which the crystal was relaxed.", "The Curie–Weiss temperature is much rougher than an ordering temperature, and can have the wrong sign where couplings compete.", "An element's sites are numbered as they come in the structure.", "The remaining notes are on the crystal's structure and ground state.", "A real form can lie above another if it is made at high pressure or temperature. DFT can also misrank two forms, as r²SCAN puts rutile above anatase, and hcp Co above bcc.", "In our tests on oxides, the gap in r²SCAN with a U missed measured ones by 0.5 eV on average, and was about as often too wide as too narrow.", "r²SCAN+U can choose the wrong magnetic order, or give one to a crystal that really has none."], "caution": "The crystal's structure or ground state is in some doubt; see the notes after the results.", "structure": {"cell": {"a": 5.938, "b": 5.974, "c": 8.565, "beta": 90.14}, "sites": [["Fe", "1a", 0, 0, 0], ["Fe", "1d", 0.5, 0, 0], ["Fe", "1f", 0, 0.5, 0.5], ["Fe", "1h", 0.5, 0.5, 0.5], ["Fe", "2m", 0.2481, 0, 0.6217], ["Fe", "2n", 0.251, 0.5, 0.8782], ["Fe", "4o", 0.2508, 0.251, 0.2511], ["O", "2m", 0.007, 0, 0.2424], ["O", "2m", 0.4846, 0, 0.2568], ["O", "2n", 0.018, 0.5, 0.2669], ["O", "2n", 0.4789, 0.5, 0.2619], ["O", "4o", 0.2385, 0.2542, 0.4917], ["O", "4o", 0.2422, 0.2357, 0.0207]], "relaxed_in": "r²SCAN+U (U = 2.5 eV on Fe)", "starting_structure": "a calculated one from the Materials Project"}, "values": {"curie_temperature_K": null}, "measured": ["The measured magnetic order is ferrimagnetic, with the tetrahedral and octahedral sites' moments antiparallel, for the crystal whose published structure has space group Fd-3m (quoted by Mathon et al., arXiv:physics/0407014, 2004).", "The measured Curie temperature is 858 K, for the crystal whose published structure has space group Fd-3m (quoted by Ziese, arXiv:cond-mat/0111263, 2001).", "A real order can be non-collinear, or repeat over a longer distance than any of the few arrangements that are calculated."], "ground_state": {"method": "r²SCAN+U", "program": "dft", "energy_above_hull_meV_per_atom": 9, "magnetic_order": "ferrimagnetic"}, "notes_on_the_results": {"notes": ["Since this calculation closes the gap, none of the figures below is given as a value.", "In this calculation it is a metal, although the ground state has a gap, so what follows are a metal's couplings and may be far from the insulator's. Its spins are Fe1 4.51, Fe2 4.23, Fe3 4.47, Fe4 4.24, Fe5 4.53, Fe6 4.14 and Fe7 4.49 μB, with what they induce around them. The moments on O3 (0.17 μB), O4 (0.16 μB) and O6 (0.16 μB) count as induced, and not as spins.", "The chief couplings in meV, each with the first atom's number of such neighbours and how their spins lie: Fe1–Fe2 +23.1 (2 at 2.97 Å, parallel); Fe3–Fe4 +38.8 (2 at 2.97 Å, parallel); Fe7–Fe7 +27.9 (1 at 2.98 Å, parallel), +28.5 (1 at 3.00 Å, parallel); Fe4–Fe7 +6.8 (4 at 2.99 Å, parallel); Fe3–Fe7 +6.8 (4 at 3.00 Å, parallel); Fe3–Fe5 −38.3 (4 at 3.49 Å, opposed); Fe2–Fe6 −13.7 (4 at 3.49 Å, opposed); Fe1–Fe6 −20.4 (4 at 3.50 Å, opposed); Fe4–Fe5 −25.0 (4 at 3.50 Å, opposed); Fe6–Fe7 −18.4 (4 at 3.50 Å, opposed); Fe5–Fe7 −34.5 (6 at 3.50 Å, opposed). They are chosen by strength, number and nearness, and the strongest left out is Fe1–Fe5 −36.8 (2 at 3.56 Å, opposed).", "All of one atom's couplings add up to: Fe1 +213, Fe2 +188, Fe3 +278, Fe4 +220, Fe5 +380, Fe6 +163, Fe7 +235 meV. In such a sum each counts as positive where it favours this order. The model fades them out between 7 and 14 Å, and each sum is of the faded ones, though the chief couplings are given whole. In the model, parallel spins lie 193 meV per spin above this order, with the structure held.", "In the model this order is stable against every small turn, so no spiral, canting or other order lies lower.", "In a classical Monte Carlo (UppASD) it orders at 747 K, against 1020 K in mean field. The Curie–Weiss temperature is −553 K. In a ferrimagnet the Curie–Weiss temperature describes only the susceptibility far above the transition, and says little about the transition itself.", "Magnons, by UppASD's linear spin-wave theory without anisotropy: their band is 169 meV wide, and the stiffness D of ħω = Dq² is 558 meV Å². That is an exchange stiffness A of 13 pJ/m. The higher magnons would be broadened by the electrons' spin flips.", "The remaining notes are on the crystal's structure and ground state.", "The crystal lies 9 meV per atom above another structure of this formula, one from the Materials Project in space group Imma."]}, "run_times": {"this_property": ["r²SCAN single point (28 atoms, 60 k-points, spin-polarised, light settings): 25 s on 16 vCPUs (AMD EPYC).", "r²SCAN single point with exchange couplings (28 atoms, 336 k-points, spin-polarised): 3.7 h on 32 vCPUs (AMD EPYC).", "UppASD, classical Heisenberg Monte Carlo temperature scan with the model's ground state and spin waves (12 spins and 2,856 couplings per cell, supercells of some thousands of spins): 16 s on 16 vCPUs (Intel Xeon).", "Together these used 119 vCPU-hours."]}}